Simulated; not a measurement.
{"subject": "Diffusion of one Co adatom on Cu(111) with Sn in a quarter of its top layer", "series": ["Adatoms on Cu(111) with Sn in a quarter of its top layer, in which the adatom changes", "Co adatoms on Cu(111), with a solute in a quarter of its top layer, in which the solute changes"], "substrate": "The cell has Cu₆₀Sn₄ and one adatom, in 10.07 × 10.07 Å at 60°, and is 21.7 Å high. It was cut from the fcc crystal (a = 3.561 Å in r²SCAN+rVV10), with close-packed rows along x, and its lowest 32 atoms are held. The added element's arrangement is a chosen model, p(2×2), and wasn't compared with others, such as mixed, clustered or misfitted ones. The clean slab was relaxed in each semilocal method, also from one random shake, which found nothing lower by over 0.02 eV. No other reconstruction was tried, whatever the real face does.", "method": {"r²SCAN+rVV10": "Plane-wave PAW in the DFT code, with a cutoff of 510 eV (the middle of a smooth one), 3 × 3 k-points centred on Γ, Gaussian smearing of 0.15 eV extrapolated to zero, and a dipole correction. Spin is collinear, with a free moment. Each site and saddle is converged to 0.03 eV/Å on DFT's own forces, and each saddle's DFT curvature along its path is negative or nearly zero, unless a doubt says otherwise. Forces had an SCF tolerance of 1e-6 eV an atom, which is looser than the default. Each energy had the default, and the program's search for lower electronic states.", "PBEsol": "Converged in the same way at its own lattice constant (+0.1%), with a cutoff of 420 eV. Its points began at r²SCAN+rVV10's, and it had no search of its own for other sites or paths.", "RPBE": "Converged in the same way at its own lattice constant (+3.2%), with a cutoff of 420 eV. Its points began at r²SCAN+rVV10's, and it had no search of its own for other sites or paths.", "search": "The learned potential PET-OMat-S v1.0.0, corrected to this case's 20 r²SCAN+rVV10 points, proposed the structures. From 10 unlike places it found 2 sites and traced 1 path between sites, and 5 exchanges with one surface atom, of which DFT followed the lowest if it came within about 0.6 eV of the hops. Every energy here is DFT's, but which sites a saddle joins, and the stability of each point in other directions, rest on that corrected potential. An exchange that DFT didn't follow can still end far below the adatom's lowest site.", "left_out": "The energies have no zero-point or thermal part, and no spin–orbit coupling. The cell is neutral, and the surface has no defects but those named."}, "known_errors": ["No measurement on a strained, capped, alloyed or partly covered metal was compared. Against 87 measured barriers on flat faces, mostly of metals, r²SCAN+rVV10's median error is 26% (0.08 eV), more often too high than too low, which misses our mark of 20%. Between cases that share an adatom or a substrate and differ by over 0.1 eV, it has the right order in 169 of 186 pairs, with a mean error of 47% of the mean difference. The measurements have errors too, and those of different laboratories sometimes differ severalfold. On the 67 that all three have, the median errors are 25% in r²SCAN+rVV10, 26% in PBEsol and 19% in RPBE.", "Against 26 measured adsorption energies of metal atoms, nearly all on metals, r²SCAN+rVV10's median error is 26% (0.53 eV; always guessing the measured median gives 15%), and it binds too strongly in 21. That misses our mark of 10%.", "A harder search from other starts, begun on another potential, was made for 24 random cases of this sort. It changed none of 31 barriers by over 0.03 eV, and 2 more had a value in only one of the searches. Rearranged structures are only met by chance, and it met one over 0.1 eV below the usual search's lowest in 1 of those cases. In one its lowest site was 1.6 eV (20%) higher.", "In 15 random cases on flat metals, two more layers with a finer k-mesh and more vacuum changed barriers by a mean of 0.01 eV (2% of their mean size) and at most 0.03 eV, and adsorption energies by a mean of 0.04 eV (1% or less of their mean size) and at most 0.14 eV. In 1 case the larger cell gave no barrier. In one more the two cells' lowest sites were unlike structures, 2.8 eV apart.", "In 11 random cases on flat metals, a wider cell changed barriers by a mean of 0.01 eV (3% of their mean size) and at most 0.07 eV, and adsorption energies by a mean of 0.04 eV (1% of their mean size) and at most 0.11 eV. In one more the two cells' lowest sites were unlike structures, 1.1 eV apart."], "meanings": "An adsorption energy is from the clean slab and the free atom, and is negative where the atom binds. A barrier for hopping is the highest saddle on the lowest route that was found from the adatom's lowest site to a copy of it, less that site's energy. A structure counts as rearranged, and not as a site, if an atom of the slab has left its place, or if the adatom lies over 2 Å below where it would touch the slab from above (by covalent radii).", "energies_eV": {"barrier for hopping, in the easiest direction": {"r²SCAN+rVV10": 0.477, "PBEsol": 0.458, "RPBE": 0.407}, "adsorption energy": {"r²SCAN+rVV10": -3.27, "PBEsol": -3.56, "RPBE": -2.502}}, "agreement_between_methods": ["The barrier for hopping spans 0.070 eV among these 3 methods, or 16% of their mean size.", "The adsorption energy spans 1.058 eV among these 3 methods, or 34% of their mean size.", "They agree on the sign of each energy that more than one of them gives."], "rates_per_second": {"about": "At 25, 100, 250 and 400 °C, for crossing one copy of that saddle from the site that its barrier counts from, by transition-state theory with no tunnelling or recrossing. Every method takes r²SCAN+rVV10's prefactors, which treat the adatom alone, on a held slab, as a quantum harmonic oscillator. The prefactors haven't been checked against measurements, and an error of 0.1 eV in a barrier changes a rate 49-fold at 25 °C and 5.6-fold at 400 °C.", "hopping, in the easiest direction": {"prefactor": "2.9e12, 2.9e12, 2.9e12, 2.9e12 (from vibrations of 3.1, 3.1 and 6.0 THz at the site, and 3.2 and 6.2 THz across the saddle)", "r²SCAN+rVV10": "2.5e4, 1.1e6, 7.4e7, 7.8e8", "PBEsol": "5.3e4, 1.9e6, 1.1e8, 1.1e9", "RPBE": "3.9e5, 9.3e6, 3.5e8, 2.6e9", "fastest_over_slowest": "15, 8.8, 4.7, 3.3"}}, "routes_in_r²SCAN+rVV10": {"barrier for hopping, in the easiest direction": "Routes of this height span the whole plane. On the corrected potential one of them has 2 moves, of 2.9 and 2.9 Å, and advances by (5.0, 0.0) Å."}, "sites_and_saddles_in_r²SCAN+rVV10": {"lowest site": {"place": "an fcc hollow (above no atom of the second layer)", "nearest_neighbours_A": "2 Cu at 2.38, 1 Cu at 2.39", "height_over_the_clean_slab's_outermost_atom_A": 1.11, "most_displaced_atom_of_the_slab": "Sn, by 0.13 Å", "adatom's_Bader_charge_e": 0.22, "adatom's_Hirshfeld_moment_muB": 2.04, "cell's_moment_muB": 2.0, "change_in_the_work_function_eV": -0.38, "atoms_around_the_adatom_A": "Co 0.00 0.00 0.00; Cu 1.29 -0.75 -1.85; Cu -0.01 1.50 -1.85; Cu -1.31 -0.75 -1.85; Sn 2.49 1.44 -0.98; Sn -0.01 -2.88 -0.98; Sn -2.51 1.44 -0.99; Cu 1.26 0.73 -3.83; Cu -0.01 -1.47 -3.83; Cu -1.28 0.73 -3.83"}, "saddle of the hop": {"energy_over_the_lowest_site_eV": 0.477, "place": "the site atop an atom", "nearest_neighbours_A": "1 Cu at 2.24, 1 Sn at 2.74, 1 Sn at 2.75", "height_over_the_clean_slab's_outermost_atom_A": 1.29, "most_displaced_atom_of_the_slab": "Cu, by 0.27 Å", "adatom's_Bader_charge_e": 0.24, "adatom's_Hirshfeld_moment_muB": 2.05, "cell's_moment_muB": 2.01, "change_in_the_work_function_eV": -0.41, "adatom's_rough_share_of_the_motion_along_the_path": 0.94, "atoms_around_the_adatom_A": "Co 0.00 0.00 0.00; Cu 0.02 0.01 -2.24; Sn 2.52 0.01 -1.08; Sn -2.52 0.01 -1.08; Cu -1.25 -2.13 -1.92; Cu -1.24 2.15 -1.93; Cu 1.27 -2.14 -1.93; Cu 1.27 2.17 -1.93"}, "other site 1": {"energy_over_the_lowest_site_eV": 0.02, "place": "an hcp hollow (above an atom of the second layer)", "nearest_neighbours_A": "3 Cu at 2.39", "height_over_the_clean_slab's_outermost_atom_A": 1.12, "most_displaced_atom_of_the_slab": "Sn, by 0.13 Å", "adatom's_Bader_charge_e": 0.23, "adatom's_Hirshfeld_moment_muB": 2.04, "cell's_moment_muB": 2.01, "change_in_the_work_function_eV": -0.38, "atoms_around_the_adatom_A": "Co 0.00 0.00 0.00; Cu 1.29 0.75 -1.86; Cu -0.01 -1.50 -1.86; Cu -1.31 0.75 -1.85; Sn 2.49 -1.44 -1.00; Sn -0.01 2.88 -1.00; Sn -2.51 -1.44 -1.00; Cu -0.01 0.00 -3.87"}}, "clean_surface": {"work_function_eV": {"r²SCAN+rVV10": 4.6, "PBEsol": 4.52, "RPBE": 4.28}}, "free_atom": {"moment_muB": {"r²SCAN+rVV10": 3.0, "PBEsol": 3.0, "RPBE": 3.0}}, "run_times": ["r²SCAN+rVV10 relaxation of a bulk metal in the DFT code (1 atoms): 8 s on 8 vCPUs (AMD EPYC).", "r²SCAN+rVV10 relaxation of a clean slab (64 atoms): 267 s on 16 vCPUs (AMD EPYC).", "search for sites and paths on the learned potential PET-OMat-S v1.0.0 (65 atoms): 136 s on 8 vCPUs (Intel Xeon).", "r²SCAN+rVV10 single points that steer the search in the DFT code, 8 runs (65 atoms): 250 to 1,169 s each on 16 vCPUs (AMD EPYC, AMD EPYC 9755, Intel Xeon, Intel Xeon 6975P-C, Intel Xeon Platinum 8488C).", "search for sites and paths on the learned potential PET-OMat-S v1.0.0, corrected to the DFT points so far, 2 runs (65 atoms): 359 to 464 s each on 8 vCPUs (AMD EPYC).", "r²SCAN+rVV10 points that settle a minimum, and its search for lower states, in the DFT code, 2 runs (65 atoms): 520 to 672 s each on 16 vCPUs (Intel Xeon 6975P-C).", "r²SCAN+rVV10 points that settle a saddle, and its search for lower states, in the DFT code (65 atoms): 2,166 s on 16 vCPUs (Intel Xeon 6975P-C).", "r²SCAN+rVV10 single point of a clean slab, with the search for lower states, in the DFT code (64 atoms): 841 s on 16 vCPUs (Intel Xeon).", "r²SCAN+rVV10 states of a free atom in the DFT code (1 atoms): 152 s on 8 vCPUs (AMD EPYC).", "r²SCAN+rVV10 single points for the adatom's vibrations in the DFT code, 2 runs (65 atoms): 770 to 1,168 s each on 16 vCPUs (Intel Xeon 6975P-C).", "PBEsol relaxation of a bulk metal in the DFT code (1 atoms): 7 s on 8 vCPUs (AMD EPYC).", "PBEsol relaxation of a clean slab, 2 runs (64 atoms): 16 to 170 s each on 16 vCPUs (AMD EPYC).", "PBEsol single point of a clean slab, with the search for lower states, in the DFT code (64 atoms): 153 s on 16 vCPUs (AMD EPYC).", "PBEsol states of a free atom in the DFT code (1 atoms): 26 s on 8 vCPUs (AMD EPYC).", "PBEsol points that settle a minimum, and its search for lower states, in the DFT code, 2 runs (65 atoms): 229 to 314 s each on 16 vCPUs (AMD EPYC, Intel Xeon).", "PBEsol points that settle a saddle, and its search for lower states, in the DFT code (65 atoms): 852 s on 16 vCPUs (Intel Xeon).", "RPBE relaxation of a bulk metal in the DFT code (1 atoms): 6 s on 8 vCPUs (AMD EPYC).", "RPBE relaxation of a clean slab, 2 runs (64 atoms): 17 to 249 s each on 16 vCPUs (AMD EPYC, Intel Xeon).", "RPBE single point of a clean slab, with the search for lower states, in the DFT code (64 atoms): 144 s on 16 vCPUs (AMD EPYC).", "RPBE states of a free atom in the DFT code (1 atoms): 30 s on 8 vCPUs (AMD EPYC).", "RPBE points that settle a minimum, and its search for lower states, in the DFT code, 2 runs (65 atoms): 214 to 340 s each on 16 vCPUs (AMD EPYC, Intel Xeon 6975P-C).", "RPBE points that settle a saddle, and its search for lower states, in the DFT code (65 atoms): 2,405 s on 16 vCPUs (Intel Xeon)."]}